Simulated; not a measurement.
{"film": "amorphous InGaZnO₄", "defect": "one H in an oxygen vacancy", "series": "Single H atoms in oxygen vacancies in amorphous InGaZnO₄, from site to site", "method": "Plane-wave PAW DFT in our DFT code, at the one k-point (¼, ¼, ¼) and at the film's own fixed lattice. r²SCAN found the structures, with the middle of a smooth cutoff at 330 eV in the searches and then at 540 eV. HSE06, DD-PBE0 and HISS are single points at those structures, at 510 eV. DD-PBE0 has 1/ε∞ = 0.276 of exact exchange, by the film's calculated ε∞, and HISS is a double range-separated hybrid. An even number of electrons was relaxed without spin, and then tested for a lower magnetic state in r²SCAN, but in the hybrids only at saddles with a narrow gap. \"HSE06, relaxed\" is no single point, but has each structure converged again in HSE06. At each charge DFT relaxed starting structures about the site, and for a full shell that stayed there a learned potential proposed more. The lowest form at the site was taken, which needn't be the lowest in the cell. Where hops were searched, it then settled, step by step, into any lower minimum that it reaches with its electrons kept, either over less than 0.2 eV or, if that minimum is no hop away, by a way no higher than its lowest hop. Values are for the settled form unless they say otherwise. Only forms with the H on metal were searched, and a hydroxyl beside trapped electrons may lie lower. Further electrons count as the defect's if a metal within 4.2 Å of the H has a good share of them, so their trap may be a new bond beside it. Some starts at −1 moved metals or an O by 1 to 3 Å to make room for one, and how fast such a form arises is unknown. The learned potential followed up only the first round of those starts, and only where that gave a new or lower form. A formation energy has the Fermi level at the conduction edge, counts O from ½O₂ and H from ½H₂ at rest, and has Kumagai and Oba's correction for a charge's images. A level (q/q′) is the Fermi level at which those charges tie. Levels are counted from the same method's conduction edge in the perfect cell, with its atoms at rest, so a negative one is in the gap and a positive one in the band. That edge is at Γ, from a 2×2×2 mesh. Electrons that spread over more than a quarter of the atoms are the band's, and give no value. Atoms' shares and charges, lengths and harmonic wavenumbers are r²SCAN's. A free energy adds the ideal gas and three modes for each atom that comes or goes, and no other change in the film's vibrations or edges. To see whether the glass itself had relaxed, each full shell's form was undone, with any missing O put back in the best of up to 25 holes. A form one hop away wasn't, and may include such a gain. It's the end of one of the lowest few hops, and others may end lower. In, Ga and Zn count as bonded to O within 2.65, 2.35 and 2.5 Å, and to H within 2.45, 2.2 and 2.25. A bond to O is broken or made if it passes that by 0.15 Å on both sides. Coordinates are in Å from the O, the vacant site, the H or the middle of two H.", "film's_making": "The film is modelled by 8 cubic, periodic and stoichiometric cells of 168 atoms, with no surface and no hydrogen of their own. A learned potential cooled each from a melt, at 10 K/ps from 1,900 to 700 K, at no pressure. r²SCAN relaxed the cells to zero pressure, though a cube keeps a shear stress of about 1 GPa, and aged them: it put a vacancy (neutral, and +2) or a proton at each O, or a hydride beside each metal atom, relaxed, undid that and relaxed again, and kept any form that was over 0.04 eV lower with no O–O or metal–metal bond. A wider search can still find lower ones. A sputtered or ALD film isn't made so, and its structure may differ.", "known_errors": "At 34 sites r²SCAN's search was repeated with twice the effort and another seed. Of their 60 forms, 49 kept their energy within 0.05 eV. Seven came out lower, by up to 0.4 eV (about 30% of r²SCAN's gap), and four higher, by up to 0.75. Forms in five compositions were relaxed again in cells eight times as large, in r²SCAN at the lower cutoff and with no new search. Some bare vacancies then gave their electrons to the band, and fell by 0.4 to 1.5 eV (30% of r²SCAN's gap or more), so the small cell can hold forms that a film wouldn't. They were all three neutral ones whose filled level lay within 0.3 eV of the conduction edge, three of 13 from there to 0.7, and seven of nine at +1 within 0.6, but none of 13 deeper forms. With electrons kept at the defect, 39 levels moved by 0.05 eV (root mean square; 4% of that gap), and 81 formation energies by 0.06, but 20 others, in which more than five atoms move over 0.5 Å, by 0.18 (15%). At the same structures, 16 r²SCAN levels differed in VASP by 0.04 eV, and 40 formation energies by 0.07 (root mean squares; 3 and 5% of the gap). From each method's conduction edge, 29 levels lay on average 0.57 eV higher in r²SCAN than in the RPA with G₀W₀'s edge, and 0.40 higher in HSE06 (19 and 14% of G₀W₀'s gap). DD-PBE0's and HISS's differed from the RPA's by 2 and 5% of it (root mean squares), though their gaps are 17% wider. Those tests were made before starts that rearrange the film were added at −1. With about twice the starts, that form's energy then stayed within 0.05 eV at 11 of 16 sites, fell at two, by up to 0.7 eV (about half of r²SCAN's gap), and rose at three, by up to 0.5. In cells eight times as large, 20 forms with two electrons trapped beside one H were relaxed again too. Five of the nine whose filled level lay over r²SCAN's conduction edge or within 0.3 eV of it gave them to the band, but none of 11 deeper ones. With their electrons kept, their levels moved by 0.05 eV (root mean square; 3% of r²SCAN's gap). ", "lab_check": "We found no measured thermodynamic level or formation energy of this defect in an amorphous film, so those and their trends with composition are unchecked. In crystalline ZnO, r²SCAN makes H on an O site a shallow donor, as is observed. Five of hydrogen's harmonic wavenumbers in crystalline ZnO and In₂O₃ were 5.3% from measured ones in r²SCAN (root mean square, with the stretches' anharmonicity taken out), which just misses our bar of 5%. This defect's two were 8% low and 5% high. HSE06's gap of amorphous InGaZnO₄ is 21% under measured ones, and DD-PBE0's and HISS's are 8 to 9% over.", "cell": {"atoms": "In24 Ga24 Zn24 O96", "side_Å": 12.96, "film's_density_g/cm³": 5.84}, "site": "cell 4, site 136 (In3Ga), an O that was chosen at random, apart from its cell's others", "that_O_in_the_perfect_film": {"its_metals_(and_how_many_O_each_has)": "Ga at 2.02 Å (6 O), In at 2.11 Å (4 O), In at 2.16 Å (5 O), In at 2.29 Å (6 O)", "Bader_charge_e": -1.3, "electron's_potential_energy_over_the_mean_at_O_eV": 0.02, "atoms_within_3.5_Å_xyz": "O 0.00 0.00 0.00; Ga 0.51 1.94 0.24; In 0.33 -0.48 -2.03; In 1.10 -0.79 1.69; In -2.01 0.07 1.11; O -0.51 2.33 -1.33; O 1.47 1.29 1.91; O -1.28 2.07 1.27; O -0.79 -0.93 2.51; O 2.20 -1.17 -1.63; O 2.28 1.84 -0.87; O -3.02 0.54 -0.70; O -1.12 -1.83 -2.44; Ga -2.33 2.06 -1.42; O 2.09 -2.59 1.06"}, "cell's_gap_eV": {"r²SCAN": 1.54, "HSE06": 2.65, "DD-PBE0": 3.6, "HISS": 3.55, "HSE06, relaxed": 2.73}, "calculated_static_permittivity_in_the_correction": 13.1, "charges": [{"charge": "+1", "starting_structures": "25", "hydrogen_is": "H on metal", "hydrogen": [{"nearest_O_Å": 2.528, "its_metals": "In at 1.91 Å (4 O), In at 1.95 Å (5 O)", "Bader_charge_e": -0.47}], "from_the_chosen_site_Å": 0.76, "film's_change": {"furthest_move": "O by 1.05 Å", "move_over_0.5_Å": "2 O and 1 Ga", "bonds_broken": "2 Ga–O and 1 Zn–O", "bonds_made": "2 In–O, 1 Ga–O and 1 Zn–O"}, "atoms_within_3.5_Å_xyz": "H 0.00 0.00 0.00; In 0.72 0.14 -1.76; In -1.43 0.37 1.27; In 1.91 -0.44 1.59; O 0.00 -0.61 2.45; O 2.41 -0.50 -0.63; O 0.15 2.39 -1.17; O -2.47 0.95 -0.54; O -0.44 -1.43 -2.38; Ga 1.43 2.59 0.14; O 1.77 1.67 1.71; O -1.10 2.57 1.19; Ga -1.69 2.60 -0.64; O -0.81 -3.02 0.52; Ga -0.90 -2.86 -1.30; O -3.02 -1.26 1.03", "H's_wavenumbers_cm⁻¹": [1485, 851, 608], "formation_energy_eV": {"r²SCAN": 3.16, "HSE06": 3.15, "DD-PBE0": 3.57, "HISS": 3.7, "HSE06, relaxed": 3.19}, "of_which_the_images'_correction_in_r²SCAN_eV": 0.11, "a_lower_form_one_hop_away": {"hop": "from H on metal to a hydroxyl", "barrier_in_r²SCAN_eV": 1.39, "formation_energy_eV": {"r²SCAN": 2.79, "HSE06": 2.68, "DD-PBE0": 3.11, "HISS": 3.26, "HSE06, relaxed": 2.73}}, "to_add_for_a_free_energy_eV": {"for its H, against 0.05 bar of H₂": {"100 °C": 0.3}, "note": "Those two gases can't be in equilibrium together. In H₂, water sets a far lower potential for O, which wasn't calculated."}}, {"charge": "0", "starting_structures": "11, of which 7 gave electrons to the conduction band", "hydrogen_is": "H on metal", "hydrogen": [{"nearest_O_Å": 2.643, "its_metals": "In at 1.82 Å (3 O), In at 2.01 Å (5 O)", "Bader_charge_e": -0.46}], "trapped_electrons": {"of_the_highest_filled_level": "In with 4 O has 32% (and gains 0.48 e)"}, "from_the_chosen_site_Å": 0.57, "film's_change": {"furthest_move": "O by 1.93 Å", "move_over_0.5_Å": "6 O and 1 Ga", "bonds_broken": "3 In–O and 2 Ga–O", "bonds_made": "2 In–O, 3 Ga–O and 2 Zn–O"}, "trapped_electrons'_Kohn–Sham_level_eV": {"r²SCAN": -0.07, "HSE06": -0.55, "DD-PBE0": -1.38, "HISS": -1.05, "HSE06, relaxed": -0.82}, "formation_energy_eV": {"r²SCAN": 5.06, "HSE06": 4.89, "DD-PBE0": 4.94, "HISS": 5.31, "HSE06, relaxed": 4.86}}, {"charge": "−1", "starting_structures": "117, of which 72 gave electrons to the conduction band and 6 trapped their charge elsewhere in the film", "hydrogen_is": "H on metal", "hydrogen": [{"nearest_O_Å": 2.675, "its_metals": "In at 1.82 Å (3 O), In at 2.14 Å (5 O)", "Bader_charge_e": -0.48}], "trapped_electrons": {"of_the_highest_filled_level": "In with 3 O has 33% (and gains 0.97 e), In with 5 O has 5% (and gains 0.10 e)", "closest_of_those_metals": "In–In at 3.04 Å, against 3.61 in the perfect film"}, "from_the_chosen_site_Å": 0.53, "film's_change": {"furthest_move": "O by 2.01 Å", "move_over_0.5_Å": "5 O and 1 Ga", "bonds_broken": "2 In–O and 2 Ga–O", "bonds_made": "1 In–O, 3 Ga–O and 2 Zn–O"}, "atoms_within_3.5_Å_xyz": "H 0.00 0.00 0.00; In 0.69 -0.43 -1.63; In -1.47 0.14 1.55; Ga 0.87 2.39 0.46; O -2.59 0.65 -0.16; In 1.79 -0.59 2.01; O -0.47 2.65 -0.71; O -0.05 1.92 2.07; O -0.17 -1.06 2.62; O -0.67 -1.85 -2.15; O 2.56 -1.07 -1.14; O 2.51 2.00 -0.45; Ga -2.27 2.47 -0.26; O 1.17 0.93 -3.07", "H's_wavenumbers_cm⁻¹": [1495, 664, 544], "trapped_electrons'_Kohn–Sham_level_eV": {"r²SCAN": -0.21, "HSE06": -0.74, "DD-PBE0": -1.58, "HISS": -1.21, "HSE06, relaxed": -0.85}, "formation_energy_eV": {"r²SCAN": 5.28, "HSE06": 4.79, "DD-PBE0": 4.43, "HISS": 4.83, "HSE06, relaxed": 4.74}, "of_which_the_images'_correction_in_r²SCAN_eV": 0.05, "to_add_for_a_free_energy_eV": {"note": "Those two gases can't be in equilibrium together. In H₂, water sets a far lower potential for O, which wasn't calculated."}}], "level_(+1/−1)_from_the_conduction_edge_eV": {"r²SCAN": 1.06, "HSE06": 0.82, "DD-PBE0": 0.43, "HISS": 0.56, "HSE06, relaxed": 0.77}, "that_level_with_the_lower_forms_one_hop_away_eV": {"r²SCAN": 1.25, "HSE06": 1.05, "DD-PBE0": 0.66, "HISS": 0.78, "HSE06, relaxed": 1.0}, "stable_charge_at_the_conduction_edge,_before_any_hop": {"r²SCAN": "+1", "HSE06": "+1", "DD-PBE0": "+1", "HISS": "+1", "HSE06, relaxed": "+1"}, "those_methods_agree_on_it": true, "formation_energy_of_this_site's_vacancy_with_no_H,_before_any_settling_elsewhere,_by_charge_eV": {"+2": {"r²SCAN": 2.81, "HSE06": 3.03, "DD-PBE0": 3.88, "HISS": 4.03, "HSE06, relaxed": 3.09}, "0": {"r²SCAN": 3.84, "HSE06": 3.67, "DD-PBE0": 3.77, "HISS": 4.25, "HSE06, relaxed": 3.65}}, "energy_of_filling_it_from_H₂,_for_each_H,_with_electrons_at_the_conduction_edge_eV": {"from charge 0 to +1": {"r²SCAN": -0.68, "HSE06": -0.52, "DD-PBE0": -0.2, "HISS": -0.54, "HSE06, relaxed": -0.45}, "from charge +2 to +1": {"r²SCAN": 0.35, "HSE06": 0.12, "DD-PBE0": -0.31, "HISS": -0.32, "HSE06, relaxed": 0.11}}, "notes": ["At charge +1, the film doesn't go back once the defect is undone, but in r²SCAN stays 0.20 eV over where it began.", "At charge 0, in r²SCAN and HSE06, the highest filled level lies over the conduction edge or within 0.6 eV of it, so in a larger cell the band may take its electrons.", "At charge −1, in r²SCAN, the highest filled level lies over the conduction edge or within 0.3 eV of it, so in a larger cell the band may take its electrons.", "At charge −1, a start whose charge was trapped further off, and so doesn't count as this defect's, lay 0.1 eV lower in the search.", "At charge −1, the film doesn't go back once the defect is undone, but in r²SCAN stays 0.20 eV over where it began."], "note_on_the_runs": "A run of rough relaxations has up to four, with the time of all and the steps of the longest.", "run_times": ["rough r²SCAN relaxations of a search, in our DFT code, 63 runs (168 atoms): 55 to 3,280 s each on 4 vCPUs (AMD EPYC, AMD EPYC 9755, Intel Xeon).", "relaxations with a learned potential, and not DFT, 2 runs (168 atoms): 7 to 8 s each on one shared H100.", "rough r²SCAN relaxations of a search, in our DFT code, 13 runs (168 atoms): 60 to 705 s each on 8 vCPUs (AMD EPYC).", "r²SCAN relaxation and single point, in our DFT code, 6 runs (168 atoms): 157 to 549 s each on 8 vCPUs (AMD EPYC, AMD EPYC 9755).", "single points in HSE06, DD-PBE0, HISS, with the search for lower states, in our DFT code, 4 runs (168 atoms): 44 to 107 s each on one H100.", "HSE06 relaxation and single point, in our DFT code, 3 runs (168 atoms): 24 to 43 s each on one H100.", "HSE06 relaxation and single point, in our DFT code, 2 runs (168 atoms): 22 to 25 s each on one H200.", "r²SCAN force constants by finite differences, in our DFT code, 3 runs (168 atoms): 211 to 364 s each on 8 vCPUs (AMD EPYC, AMD EPYC 9755).", "the molecule O₂ in each method, in our DFT code (2 atoms): 231 s on 8 vCPUs (AMD EPYC).", "the molecule H₂ in each method, in our DFT code (2 atoms): 114 s on 8 vCPUs (AMD EPYC).", "r²SCAN relaxation and single point, in our DFT code (168 atoms): 13 s on one H200.", "single points in HSE06, DD-PBE0, HISS, with the search for lower states, in our DFT code (168 atoms): 51 s on one H200.", "single points in r²SCAN, HSE06, DD-PBE0, HISS, with the search for lower states, in our DFT code (168 atoms): 118 s on one H200.", "single points in HSE06, with the search for lower states, in our DFT code (168 atoms): 38 s on one H200."]}